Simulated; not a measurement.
{"formula": "Hf2MnAl", "space_group": "P4/mmm", "property": "magnetic ground state among collinear orders", "method": {"name": "r²SCAN", "program": "dft", "known_error": "On metals of V to Ni other than oxides and halides in our tests, it told rightly whether a magnet has a net moment or is an antiferromagnet in 82 of 96, made strong magnets' net moments 14% too large on average, and gave moments to 13 of 22 that have no magnetic order. Its competing phases and elements may have used any of our builds. Put on one zero, their energies agreed within 0.13 meV per atom in nine of ten, but about one magnetic run in fifty ended in another state."}, "notes": ["The values leave out spin–orbit coupling."], "values": {"magnetic_order": "none", "kind_of_order_is_decided_in_this_method": true, "net_moment_μB_per_formula_unit": 0.0}, "structure": {"cell": {"a": 3.234, "c": 6.517}, "sites": [["Hf", "2g", 0, 0, 0.2298], ["Mn", "1c", 0.5, 0.5, 0], ["Al", "1d", 0.5, 0.5, 0.5]], "relaxed_in": "r²SCAN", "starting_structure": "a calculated one from the Alexandria database"}, "ground_state": {"method": "r²SCAN", "program": "dft", "energy_above_hull_meV_per_atom": 90}, "notes_on_the_results": {"notes": ["No lower state came from starting with parallel or opposed spins."]}}